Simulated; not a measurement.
{"formula": "AgCl", "space_group": "Cmcm", "property": "Bader charges", "method": {"name": "r²SCAN, with Bader's analysis of the density", "program": "our DFT code", "known_error": "In our tests on over 100 crystals, our DFT code's and VASP's mean charges of an element differed by 0.01 e in the median, and by about 0.3 e at most, in perchlorates, where our DFT code's match a calculation with all the electrons."}, "notes": ["A Bader charge is not an oxidation state: in a salt it's usually smaller, and in an alloy it also counts how the atoms share the space.", "Our own script averages the atoms' charges, and gives any maximum of the density on a bond between two like atoms of a non-metal or metalloid to those atoms.", "The remaining notes are on the crystal's structure and ground state.", "r²SCAN puts Cu's and Ag's filled d levels too high, so such a compound's gap is typically 1 to 2 eV too narrow, and can close."], "structure": {"cell": {"a": 3.726, "b": 11.108, "c": 3.944}, "sites": [["Ag", "4c", 0, 0.104, 0.25], ["Cl", "4c", 0, 0.366, 0.25]], "relaxed_in": "r²SCAN", "starting_structure": "a calculated one from the Materials Project"}, "values": {"mean_charges_e": {"Ag": 0.6, "Cl": -0.6}, "mean_basin_volumes_Å3": {"Ag": 18.1, "Cl": 22.8}}, "ground_state": {"method": "r²SCAN", "program": "our DFT code", "energy_above_hull_meV_per_atom": 30, "magnetic_order": "none"}, "notes_on_the_results": {"notes": ["The remaining notes are on the crystal's structure and ground state.", "The crystal lies 30 meV per atom above another structure of this formula, one from the Materials Project in space group Fm-3m."]}, "run_times": {"this_property": ["Our DFT code, r²SCAN single point with Bader charges (4 atoms, 480 k-points): 6 s on 4 vCPUs (AMD EPYC)."]}}